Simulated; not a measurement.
{"formula": "Li3AlMo2O6(AsO4)2", "space_group": "P-1", "property": "lattice thermal conductivity", "of": {"temperature_K": 600}, "method": {"name": "the phonons' Boltzmann equation with three-phonon, four-phonon and isotope scattering, and wave-like tunnelling between branches, on forces from r²SCAN", "program": "The DFT code, phono3py 4.13 and FourPhonon 1.3, with our own scripts for the force constants", "known_error": "In our tests near 300 K, some in PBEsol, crystals that were too anharmonic for this method or had imaginary modes came out at 0.3 to 4 times the measured value."}, "notes": ["An element's sites are numbered in the order in which the structure lists them.", "Wavevectors q are in the reciprocal axes of the conventional cell.", "The remaining notes are on the crystal's structure and ground state.", "In a wide-gap oxide of Ti, V, Nb, Ta, Mo or W, the gap in r²SCAN is typically 0 to 15% below the measured edge of absorption, by our tests."], "caution": "Some of these results are doubtful; see the notes after them.", "structure": {"cell": {"a": 5.182, "b": 5.42, "c": 9.443, "alpha": 96.63, "beta": 101.77, "gamma": 106.2}, "sites": [["Li", "1a", 0, 0, 0], ["Li", "2i", 0.1856, 0.8851, 0.319], ["Al", "1h", 0.5, 0.5, 0.5], ["Mo", "2i", 0.4973, 0.3372, 0.8536], ["As", "2i", 0.1531, 0.7269, 0.677], ["O", "2i", 0.128, 0.3043, 0.4579], ["O", "2i", 0.133, 0.4779, 0.7684], ["O", "2i", 0.1596, 0.0033, 0.7911], ["O", "2i", 0.2788, 0.8337, 0.0927], ["O", "2i", 0.3241, 0.337, 0.038], ["O", "2i", 0.4349, 0.7922, 0.6068], ["O", "2i", 0.4449, 0.638, 0.3245]], "relaxed_in": "r²SCAN", "starting_structure": "a measured one from the Crystallography Open Database"}, "values": {"conductivity_W_per_m_K": null}, "ground_state": {"method": "r²SCAN", "program": "dft", "energy_above_hull_meV_per_atom": 2, "magnetic_order": "none"}, "notes_on_the_results": {"notes": ["The conductivity isn't settled, since the calculation gives its phonons a mean width of 18.3% of their frequencies, counting none as over 100%, which is too wide for the method, whose limit is 8%. That width may be the method's error, since the crystal has stiff bonds, with phonons up to 996 cm⁻¹, and where such bonds swing, as in a molecular ion, this method can overstate four-phonon scattering. Without four-phonon scattering, whose calculated rates are unsure once they are so high, the mean width would be 5.9%. The fitted force constants give no imaginary phonon.", "The solution itself came to 1.42 W/(m K), as a mean over directions. That and the figures below may be far off, and count as no values. In our tests, crystals that were too anharmonic mostly came out at 0.4 to 0.9 times their measured conductivities, but CuI at 4 times. The force constants were fitted to the forces in 142 randomly displaced supercells, with Born charges found by perturbation theory with r²SCAN.", "By direction, the solution came to 1.45 W/(m K) along a, 1.50 along b and 1.30 along c, and its principal values are 1.22, 1.43 and 1.61. The lowest lies 30° from c.", "The heat capacity is 3.35 MJ/(m³ K). In displacements as large as classical thermal motion's, the cubic forces are 20% of the harmonic ones. The strongest bonds set that figure, which says little of a loosely held atom. Over all the modes, most of which carry little heat, the phonons' widths are on average 18.3% of their frequencies, and would be 5.9% without four-phonon scattering. Four-phonon collisions make 28% of the scattering of those that carry the heat.", "Half of the heat is carried by phonons below 77 cm⁻¹, and nine tenths below 721, in a spectrum that reaches 996 and whose widest gap runs from 581 to 690. Half is carried by free paths of over 2.4 nm, in modes that hold 1.1% of the heat capacity. Half is carried by phonons that are faster than 3.0 km/s, and half by those that live longer than 0.82 ps. These medians follow whichever modes still carry the heat, so more scattering can raise them.", "By frequency, in steps of 100 cm⁻¹ from zero, the shares of the heat are 63, 9, 4, 5, 5, 3, 0, 5 and 4%, with 3% above 900. By branch, counted from the lowest at each wavevector, the first 6 carry 18, 25, 19, 4, 2 and 1%, and the other 60 together 32%.", "These are the 8 modes with the largest shares of the heat on this mesh of 315 wavevectors, each with its number of equivalent wavevectors, its frequency, speed and lifetime, and their joint share: branch 3 at q = (0, 0, 1/5), ×2, 46 cm⁻¹, 6.0 km/s, 3.0 ps, 3.3%; branch 3 at q = (0, 1/7, 0), ×2, 61 cm⁻¹, 6.1 km/s, 2.1 ps, 3.1%; branch 2 at q = (1/9, 0, 0), ×2, 26 cm⁻¹, 3.5 km/s, 5.3 ps, 2.0%; branch 3 at q = (1/9, 0, 0), ×2, 45 cm⁻¹, 5.6 km/s, 2.0 ps, 2.0%; branch 2 at q = (1/9, −1/7, 0), ×2, 37 cm⁻¹, 3.5 km/s, 3.8 ps, 1.8%; branch 3 at q = (1/9, 0, −1/5), ×2, 49 cm⁻¹, 5.3 km/s, 1.6 ps, 1.4%; branch 3 at q = (1/9, −1/7, 0), ×2, 64 cm⁻¹, 5.8 km/s, 0.99 ps, 1.2%; branch 2 at q = (1/9, 0, −1/5), ×2, 34 cm⁻¹, 3.6 km/s, 2.8 ps, 1.1%. The modes nearest Γ also stand for the longer waves that the mesh misses, so their shares, and those of the lowest frequencies, depend on the mesh. The four-phonon rates are sampled at random, so the lifetime and share of a mode that is scattered mostly that way can be far off.", "It would be 27% higher without four-phonon scattering, the same with one isotope of each element, and the same by relaxation times, which treat every collision as resisting the flow. Tunnelling between modes gives 60% of it, or 0.85 W/(m K), which is left out of the shares of the heat above. Our own correction for the longest sound waves, which phono3py's mesh samples poorly, gives 5% of the conductivity. In grains of 100 nm, whose walls scatter every phonon, it is 1.39 W/(m K), or 98% as much. That includes 0.85 W/(m K) of tunnelling, which was calculated again with the walls' scattering added to the modes' widths. Of the heat in those grains, tunnelling aside, half is carried below 79 cm⁻¹ and nine tenths below 741, and the lowest three branches carry 60%. With tunnelling, the conductivity within such a grain is 1.43 W/(m K) along a, 1.47 along b and 1.27 along c. Tunnelling isn't calculated again for the mean values without four-phonon scattering and with one isotope of each element, but is held at 0.85 W/(m K).", "By the fitted force constants, the lowest optical mode at Γ is 79 cm⁻¹, with 52% of its kinetic energy on O (16% on O3 and 11% on O2) and 35% on As; and the lowest mode of the waves that double the cell, at q = (0, 0, 1/2), is 46 cm⁻¹, with 39% of its kinetic energy on O, 35% on As and 16% on Mo. A mode can be low because its atoms are heavy, so these shares needn't show which atom is held most loosely.", "At 600 K its phonons are strongly damped. Heat then also shifts their frequencies, which is left out, and can change the value by a third or more. The widths and the four-phonon share may be too high, and the conductivity too low, since the crystal has stiff bonds, with phonons up to 996 cm⁻¹, and where such bonds swing, as in a molecular ion, this method can overstate four-phonon scattering.", "A separate calculation of its harmonic spectrum, by frozen waves, found no imaginary mode at its own wavevectors."]}, "run_times": {"this_property": ["Drawing of randomly displaced supercells: 5 s on 4 vCPUs (AMD EPYC).", "r²SCAN single point, 132 runs: from 5 s (66 atoms, 6 k-points) to 58 s (110 atoms, 6 k-points) on 16 vCPUs, summing to 30 min.", "r²SCAN single point, 14 runs (66 atoms, 4 k-points): 12 to 24 s each on 4 vCPUs, summing to 3.9 min.", "r²SCAN DFPT permittivity and Born charges with their ground state (22 atoms, 40 k-points, further k-points of its own for the field's response): 21 s on 16 vCPUs (Intel Xeon).", "phono3py and FourPhonon, phonon Boltzmann transport with three-phonon scattering and randomly sampled four-phonon processes, after a fit of force constants to given forces (22 atoms, 315 three-phonon q-points): 21 min on 16 vCPUs (AMD EPYC).", "Together these used 14 vCPU-hours."]}}